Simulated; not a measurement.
{"formula": "Ba2AgAuSb2", "space_group": "P-6m2", "property": "orbital make-up of the electronic states", "method": {"name": "r²SCAN+rVV10, with Löwdin's projections of the states", "program": "our DFT code", "known_error": "In our tests on 61 crystals, our DFT code and VASP agreed within 0.05 eV on a centre and 1 point on a share nine times in ten, but another choice of orbitals often changes a share by 10 to 60% of itself, and typically moves a centre by 0.1 eV, or by 0.3 for an early metal's d and 0.7 for a metal's p."}, "notes": ["Our DFT code projects the states on free atoms' orbitals, made orthogonal by Löwdin's method, and our own script averages over energy, so counts and shares are approximate.", "A shell's centre is the mean energy of the middle 80% of its filled states, over all its element's atoms, and its marks are the means around their 10% and 90% points. Its count includes its share of the bonds, so a formally empty shell has one too.", "Energies are from the Fermi level, and states are counted down to −12 eV, or −17 for Ba 5p, Sb 5s and Sb 5p. A shell may have gaps between its marks, so its centre is a mean and needn't be a level. Weight in a distant band can pull a mark far out, and the centre too.", "Densities of states are of both spins, and are converged to about 5%, except beside narrow peaks and in dips. Those at the Fermi level are averaged over about 0.1 eV, so beside a steep edge they take in its tail.", "The rest of the states lies in shells that aren't named, such as most elements' outer s, or in no orbital, as between the atoms. Most metals' empty p shells aren't projected on, so their neighbours' counts and shares take in part of that weight.", "The empty d shell of Ba is projected on for the shares, and not for the counts.", "The d shell of Ba is wide enough to take in part of the neighbours' states, so its weight at the Fermi level can be too high.", "These states are calculated without spin–orbit coupling, which would split Au 5d, Ba 5p and Sb 5p."], "values": {"filled_shells": {"Ba 5p": {"electrons_per_atom": 6.0, "centre_eV": -14.08, "lower_mark_eV": -14.2, "upper_mark_eV": -13.7}, "Ag 4d": {"electrons_per_atom": 9.9, "centre_eV": -5.23, "lower_mark_eV": -5.6, "upper_mark_eV": -4.5}, "Au 5d": {"electrons_per_atom": 9.8, "centre_eV": -4.94, "lower_mark_eV": -5.7, "upper_mark_eV": -3.9}, "Sb 5s": {"electrons_per_atom": 1.8, "centre_eV": -9.57, "lower_mark_eV": -10.3, "upper_mark_eV": -5.8}, "Sb 5p": {"electrons_per_atom": 4.5, "centre_eV": -2.53, "lower_mark_eV": -5.6, "upper_mark_eV": -1.2}}, "states_at_the_fermi_level_per_eV_per_atom": 0.014, "mean_states_per_eV_per_atom_in_ranges_from_the_fermi_level": {"−1.5 to 0 eV": 0.37, "−0.3 to 0 eV": 0.021, "0 to 0.3 eV": 0.013, "0 to 1.5 eV": 0.45}, "shares_at_the_fermi_level_percent": {"Sb 5p": 62, "Ba 5d": 11, "Au 5d": 8, "Ag 4d": 5, "Sb 5s": 2, "the rest": 12}, "states_at_the_fermi_level_per_eV_per_atom_of_its_element": {"Ba 5d": 0.005, "Ag 4d": 0.004, "Au 5d": 0.007, "Sb 5s": 0.001, "Sb 5p": 0.025}}, "structure": {"cell": {"a": 4.806, "c": 9.262}, "sites": [["Ba", "2g", 0, 0, 0.2513], ["Ag", "1c", "1/3", "2/3", 0], ["Au", "1f", "2/3", "1/3", 0.5], ["Sb", "1d", "1/3", "2/3", 0.5], ["Sb", "1e", "2/3", "1/3", 0]], "relaxed_in": "r²SCAN+rVV10", "starting_structure": "a calculated one from the Open Quantum Materials Database"}, "ground_state": {"method": "r²SCAN+rVV10", "program": "our DFT code", "energy_above_hull_meV_per_atom": 1, "magnetic_order": "none"}, "notes_on_the_results": {"notes": ["Within 1.5 eV of the Fermi level the density of states, per eV and atom and averaged over about 0.1 eV, is highest (1.81) at −1.45 eV. It stays above half of that from −1.68 to −1.32 eV, which reaches beyond those 1.5 eV. Within 1.5 eV of the Fermi level it is lowest (0.008) at +0.10 eV."]}, "run_times": {"this_property": ["Our DFT code, r²SCAN+rVV10 single point with density of states, 2 runs (6 atoms, 324 k-points, 1,792-point k-mesh for the density of states): 18 s each on 16 vCPUs (AMD EPYC).", "Of these, the runs added for the analysis of the shells (methods run: r²SCAN+rVV10) used 4.8 vCPU-minutes.", "Of these, the runs added for the analysis of the Fermi level (methods run: r²SCAN+rVV10) used 4.8 vCPU-minutes.", "A calculation may also rest on runs that weren't added for it."]}}